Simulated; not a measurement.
{"formula": "NaIn(TeO3)2", "space_group": "Pbca", "property": "relaxed structure and ground state", "method": {"name": "RPBE", "program": "dft", "in_general": "The crystal is relaxed with density functional theory in a plane-wave PAW code, using RPBE, a GGA functional, with spin. DFT starts from a learned potential's guess (PET-MAD or PET-OMat) where that lies near the starting structure, and from the starting structure too where the guess goes far. A few collinear magnetic orders are tried wherever a moment survives, and the relaxation keeps the starting symmetry unless such an order lowers it. All this is at 0 K, for perfectly ordered crystals, without zero-point energy, spin–orbit coupling, a Hubbard U or long-range dispersion forces."}, "values": {"volume_Å3_per_atom": 16.69, "density_g_per_cm3": 4.87, "formation_energy_eV_per_atom": -1.17, "band_gap_eV": 2.88, "least_direct_gap_eV": 2.88, "magnetic_order": "none"}, "structure": {"cell": {"a": 8.666, "b": 14.083, "c": 10.94}, "sites": [["Na", "8c", 0.11, 0.1466, 0.2706], ["In", "8c", 0.2049, 0.0142, 0.0043], ["Te", "8c", 0.0265, 0.0761, 0.7177], ["Te", "8c", 0.1555, 0.7471, 0.0217], ["O", "8c", -0.0006, 0.5103, 0.6265], ["O", "8c", 0.0983, 0.7344, 0.6853], ["O", "8c", 0.1071, 0.5324, 0.1335], ["O", "8c", 0.1651, 0.1679, 0.0476], ["O", "8c", 0.1809, 0.5511, 0.8321], ["O", "8c", 0.2344, 0.1376, 0.4831]], "relaxed_in": "RPBE", "starting_structure": "a measured one from the Crystallography Open Database", "before_relaxation": {"space_group": "Pbca", "cell": {"a": 8.265, "b": 13.568, "c": 10.673}, "sites": [["Na", "8c", 0.1225, 0.145, 0.2648], ["In", "8c", 0.2052, 0.013, 0.0023], ["Te", "8c", 0.0307, 0.0799, 0.7187], ["Te", "8c", 0.1513, 0.7446, 0.0192], ["O", "8c", 0.0008, 0.5136, 0.6263], ["O", "8c", 0.1062, 0.7336, 0.6857], ["O", "8c", 0.1076, 0.533, 0.1338], ["O", "8c", 0.1596, 0.1678, 0.0417], ["O", "8c", 0.1824, 0.5548, 0.8313], ["O", "8c", 0.2391, 0.139, 0.4761]]}}, "measured": ["Measured at 298 K: a = 8.265 Å, b = 13.568 Å and c = 10.673 Å (Bae et al., Inorganic Chemistry, 2014; COD 4341254). The relaxed volume is 11.6% larger. In the measured cell, the relaxed fractional coordinates put every atom within 0.13 Å of its measured place."], "notes_on_the_results": {"notes": ["Relaxed NaIn(TeO₃)₂: space group Pbca, 80 atoms in the primitive cell, 16.69 Å³ per atom, 4.87 g/cm³", "Neighbours: Na has 7 O at 2.50 to 3.17 Å [1 more O at 3.29 Å]. In has 6 O at 2.17 to 2.28 Å [InO₆ octahedron, angles 76 to 103°]. Te1 and Te2 have 3 O at 1.87 to 1.95 Å [TeO₃ trigonal pyramid]. O1 has 1 Te at 1.95 Å, 2 In at 2.25 and 2.28 Å and 1 Na at 2.88 Å. O2 has 1 Te at 1.87 Å and 2 Na at 2.51 and 3.17 Å. O3, O4 and O6 have 1 Te at 1.92 to 1.93 Å, 1 In at 2.17 to 2.24 Å and 1 Na at 2.50 to 2.69 Å. O5 has 1 Te at 1.91 Å, 1 In at 2.19 Å (Te–O–In 136°) and 1 Na at 2.93 Å. The shortest Na–Te distance is 3.36 Å, Na–In 3.55 Å and In–In 3.58 Å.", "Formation energy: −1.170 eV per atom, from bcc Na (space group Im-3m), tetragonal In (space group I4/mmm), trigonal Te (space group P3_121) and O₂ molecules.", "Magnetism: no moments survive from a start with parallel spins.", "Band gap (RPBE): 2.88 eV, direct, at Γ."]}, "run_times": {"this_calculation": ["The learned potential PET-MAD, first guess at the structure, which DFT may not use (80 atoms): 17 s on 4 vCPUs (AMD EPYC).", "RPBE single point, 2 runs (80 atoms): 29 s (12 k-points, spin-polarised) and 31 s (36 k-points) on 16 vCPUs.", "RPBE relaxation (80 atoms, 12 k-points, 9 steps): 52 s on 16 vCPUs (AMD EPYC).", "RPBE single point with band energies, 2 runs (80 atoms, 8 k-points): 15 s (bands at 5 k-points) and 98 s (bands at 52 k-points) on 16 vCPUs (AMD EPYC).", "Together these used 61 vCPU-minutes."]}}